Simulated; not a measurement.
{"formula": "VO(TeO3)", "space_group": "P2_1/c", "property": "infrared spectrum", "method": {"name": "r²SCAN+U (U = 1 eV on V), from the harmonic vibrations at Γ and the Born charges, with those charges from Berry phases, and with the electronic permittivity in HSE06", "program": "dft", "known_error": "In our tests of r²SCAN on 200 measured infrared and Raman lines of 41 crystals, half of the frequencies were within 1.6% and nine in ten within 7%, soft ones worst, but no intensity was compared with a measurement; none of those tests was on a magnet."}, "notes": ["In our tests HSE06's electronic permittivity was 5% below the measured one in MnO, and 7 to 25% below PBEsol+U's in four oxides.", "By symmetry, the optical modes are 18Ag + 18Bg, seen in Raman spectra alone; and 17Au + 16Bu, seen in infrared spectra alone.", "Only a few kinds of bond are examined in naming a mode's motion, so it may also stretch others.", "The lines are at their harmonic, transverse frequencies. Stability away from Γ wasn't calculated. Intensities are areas, averaged over directions and for a mole of the formula as it's written. A relative one has the largest as 100, and is null where symmetry forbids the line. Brackets give the direction of the field that is absorbed. Only the main shares of the kinetic energy are given.", "The values leave out spin–orbit coupling.", "The remaining notes are on the crystal's structure and ground state.", "r²SCAN+U can choose the wrong magnetic order, or give one to a crystal that really has none.", "A U can give moments to a compound with one d electron that really has none, as it does the metal SrVO₃, and VO₂, whose ions really pair."], "structure": {"cell": {"a": 5.114, "b": 4.944, "c": 12.675, "beta": 106}, "sites": [["V", "4e", 0.1182, 0.2237, 0.067], ["Te", "4e", 0.3223, 0.195, 0.3341], ["O", "4e", 0.0723, 0.0769, 0.2019], ["O", "4e", 0.126, 0.0491, 0.4304], ["O", "4e", 0.2391, 0.548, 0.5142], ["O", "4e", 0.4456, 0.1121, 0.6597]], "relaxed_in": "r²SCAN+U (U = 1 eV on V)", "starting_structure": "a calculated one from the Materials Project"}, "values": {"infrared_active_lines": 33, "strongest_line_cm-1": 563, "its_intensity_km_per_mol": 1246, "total_intensity_km_per_mol": 6876, "highest_polar_longitudinal_frequency_cm-1": 872, "lines": [{"frequency_cm-1": 71, "symmetry": "Bu (⊥ b)", "relative_intensity": 1, "raman_active": false, "kinetic_energy": "Te 47%, V 28%, O 25%"}, {"frequency_cm-1": 82, "symmetry": "Au (∥ b)", "relative_intensity": 0, "raman_active": false, "kinetic_energy": "Te 43%, O 29%, V 28%"}, {"frequency_cm-1": 91, "symmetry": "Ag", "relative_intensity": null, "raman_active": true, "kinetic_energy": "Te 75%, O 21%"}, {"frequency_cm-1": 95, "symmetry": "Bg", "relative_intensity": null, "raman_active": true, "kinetic_energy": "Te 70%, O 21%"}, {"frequency_cm-1": 121, "symmetry": "Bg", "relative_intensity": null, "raman_active": true, "kinetic_energy": "Te 75%, O 18%"}, {"frequency_cm-1": 129, "symmetry": "Au (∥ b)", "relative_intensity": 0, "raman_active": false, "kinetic_energy": "Te 44%, O 42%"}, {"frequency_cm-1": 134, "symmetry": "Ag", "relative_intensity": null, "raman_active": true, "kinetic_energy": "Te 65%, V 18%, O 17%"}, {"frequency_cm-1": 140, "symmetry": "Ag", "relative_intensity": null, "raman_active": true, "kinetic_energy": "Te 58%, O 34%"}, {"frequency_cm-1": 150, "symmetry": "Bg", "relative_intensity": null, "raman_active": true, "kinetic_energy": "Te 65%, O 29%"}, {"frequency_cm-1": 151, "symmetry": "Au (∥ b)", "relative_intensity": 0, "raman_active": false, "kinetic_energy": "Te 57%, O 36%"}, {"frequency_cm-1": 164, "symmetry": "Bu (⊥ b)", "relative_intensity": 3, "raman_active": false, "kinetic_energy": "O 62%, Te 24%"}, {"frequency_cm-1": 172, "symmetry": "Ag", "relative_intensity": null, "raman_active": true, "kinetic_energy": "O 50%, Te 43%"}, {"frequency_cm-1": 178, "symmetry": "Au (∥ b)", "relative_intensity": 1, "raman_active": false, "kinetic_energy": "O 56%, V 35%"}, {"frequency_cm-1": 181, "symmetry": "Ag", "relative_intensity": null, "raman_active": true, "kinetic_energy": "O 95%"}, {"frequency_cm-1": 188, "symmetry": "Bu (⊥ b)", "relative_intensity": 4, "raman_active": false, "kinetic_energy": "O 42%, Te 35%, V 23%"}, {"frequency_cm-1": 194, "symmetry": "Au (∥ b)", "relative_intensity": 2, "raman_active": false, "kinetic_energy": "O 48%, Te 33%, V 19%"}, {"frequency_cm-1": 198, "symmetry": "Bg", "relative_intensity": null, "raman_active": true, "kinetic_energy": "O 65%, Te 29%"}, {"frequency_cm-1": 217, "symmetry": "Bg", "relative_intensity": null, "raman_active": true, "kinetic_energy": "O 61%, V 28%"}, {"frequency_cm-1": 229, "symmetry": "Bu (⊥ b)", "relative_intensity": 1, "raman_active": false, "kinetic_energy": "O 67%, Te 20%"}, {"frequency_cm-1": 230, "symmetry": "Bg", "relative_intensity": null, "raman_active": true, "kinetic_energy": "O 63%, V 34%"}, {"frequency_cm-1": 231, "symmetry": "Ag", "relative_intensity": null, "raman_active": true, "kinetic_energy": "V 68%, O 27%"}, {"frequency_cm-1": 246, "symmetry": "Au (∥ b)", "relative_intensity": 0, "raman_active": false, "kinetic_energy": "O 63%, V 22%, Te 15%"}, {"frequency_cm-1": 263, "symmetry": "Bg", "relative_intensity": null, "raman_active": true, "kinetic_energy": "O 51%, V 39%"}, {"frequency_cm-1": 264, "symmetry": "Au (∥ b)", "relative_intensity": 12, "raman_active": false, "kinetic_energy": "O 85%"}, {"frequency_cm-1": 264, "symmetry": "Bu (⊥ b)", "relative_intensity": 13, "raman_active": false, "kinetic_energy": "O 58%, Te 21%, V 21%"}, {"frequency_cm-1": 267, "symmetry": "Ag", "relative_intensity": null, "raman_active": true, "kinetic_energy": "O 95%"}, {"frequency_cm-1": 285, "symmetry": "Bu (⊥ b)", "relative_intensity": 4, "raman_active": false, "kinetic_energy": "O 82%"}, {"frequency_cm-1": 288, "symmetry": "Ag", "relative_intensity": null, "raman_active": true, "kinetic_energy": "V 48%, O 42%"}, {"frequency_cm-1": 296, "symmetry": "Bu (⊥ b)", "relative_intensity": 3, "raman_active": false, "kinetic_energy": "O 68%, V 24%"}, {"frequency_cm-1": 301, "symmetry": "Au (∥ b)", "relative_intensity": 13, "raman_active": false, "kinetic_energy": "O 57%, V 36%"}, {"frequency_cm-1": 314, "symmetry": "Bg", "relative_intensity": null, "raman_active": true, "kinetic_energy": "O 61%, V 39%"}, {"frequency_cm-1": 322, "symmetry": "Ag", "relative_intensity": null, "raman_active": true, "kinetic_energy": "O 81%"}, {"frequency_cm-1": 324, "symmetry": "Bg", "relative_intensity": null, "raman_active": true, "kinetic_energy": "O 74%, V 25%"}, {"frequency_cm-1": 339, "symmetry": "Ag", "relative_intensity": null, "raman_active": true, "kinetic_energy": "O 57%, V 39%"}, {"frequency_cm-1": 346, "symmetry": "Au (∥ b)", "relative_intensity": 11, "raman_active": false, "kinetic_energy": "O 86%"}, {"frequency_cm-1": 355, "symmetry": "Bg", "relative_intensity": null, "raman_active": true, "kinetic_energy": "O 66%, V 24%"}, {"frequency_cm-1": 362, "symmetry": "Bu (⊥ b)", "relative_intensity": 15, "raman_active": false, "kinetic_energy": "O 66%, V 32%"}, {"frequency_cm-1": 365, "symmetry": "Au (∥ b)", "relative_intensity": 9, "raman_active": false, "kinetic_energy": "O 87%"}, {"frequency_cm-1": 370, "symmetry": "Bu (⊥ b)", "relative_intensity": 31, "raman_active": false, "kinetic_energy": "O 91%"}, {"frequency_cm-1": 392, "symmetry": "Bu (⊥ b)", "relative_intensity": 54, "raman_active": false, "kinetic_energy": "O 60%, V 37%"}, {"frequency_cm-1": 409, "symmetry": "Bg", "relative_intensity": null, "raman_active": true, "kinetic_energy": "O 74%, V 23%"}, {"frequency_cm-1": 414, "symmetry": "Ag", "relative_intensity": null, "raman_active": true, "kinetic_energy": "O 59%, V 32%"}, {"frequency_cm-1": 432, "symmetry": "Au (∥ b)", "relative_intensity": 2, "raman_active": false, "kinetic_energy": "O 78%, V 21%"}, {"frequency_cm-1": 448, "symmetry": "Bu (⊥ b)", "relative_intensity": 57, "raman_active": false, "kinetic_energy": "O 79%, V 20%", "motion": "stretches V–O"}, {"frequency_cm-1": 449, "symmetry": "Ag", "relative_intensity": null, "raman_active": true, "kinetic_energy": "O 88%"}, {"frequency_cm-1": 455, "symmetry": "Bg", "relative_intensity": null, "raman_active": true, "kinetic_energy": "O 84%"}, {"frequency_cm-1": 484, "symmetry": "Ag", "relative_intensity": null, "raman_active": true, "kinetic_energy": "O 89%", "motion": "stretches V–O"}, {"frequency_cm-1": 484, "symmetry": "Bg", "relative_intensity": null, "raman_active": true, "kinetic_energy": "O 88%", "motion": "stretches V–O"}, {"frequency_cm-1": 487, "symmetry": "Au (∥ b)", "relative_intensity": 7, "raman_active": false, "kinetic_energy": "O 82%, V 15%", "motion": "stretches V–O"}, {"frequency_cm-1": 513, "symmetry": "Ag", "relative_intensity": null, "raman_active": true, "kinetic_energy": "O 84%"}, {"frequency_cm-1": 522, "symmetry": "Bg", "relative_intensity": null, "raman_active": true, "kinetic_energy": "O 85%"}, {"frequency_cm-1": 525, "symmetry": "Bu (⊥ b)", "relative_intensity": 33, "raman_active": false, "kinetic_energy": "O 88%"}, {"frequency_cm-1": 536, "symmetry": "Au (∥ b)", "relative_intensity": 54, "raman_active": false, "kinetic_energy": "O 73%, V 24%"}, {"frequency_cm-1": 563, "symmetry": "Bu (⊥ b)", "relative_intensity": 100, "raman_active": false, "kinetic_energy": "O 92%"}, {"frequency_cm-1": 597, "symmetry": "Au (∥ b)", "relative_intensity": 4, "raman_active": false, "kinetic_energy": "O 90%"}, {"frequency_cm-1": 621, "symmetry": "Bg", "relative_intensity": null, "raman_active": true, "kinetic_energy": "O 95%"}, {"frequency_cm-1": 622, "symmetry": "Bu (⊥ b)", "relative_intensity": 56, "raman_active": false, "kinetic_energy": "O 89%", "motion": "stretches V–O"}, {"frequency_cm-1": 632, "symmetry": "Ag", "relative_intensity": null, "raman_active": true, "kinetic_energy": "O 93%"}, {"frequency_cm-1": 639, "symmetry": "Au (∥ b)", "relative_intensity": 0, "raman_active": false, "kinetic_energy": "O 93%"}, {"frequency_cm-1": 641, "symmetry": "Ag", "relative_intensity": null, "raman_active": true, "kinetic_energy": "O 94%"}, {"frequency_cm-1": 729, "symmetry": "Bu (⊥ b)", "relative_intensity": 0, "raman_active": false, "kinetic_energy": "O 95%"}, {"frequency_cm-1": 731, "symmetry": "Au (∥ b)", "relative_intensity": 29, "raman_active": false, "kinetic_energy": "O 88%", "motion": "stretches V–O"}, {"frequency_cm-1": 733, "symmetry": "Bg", "relative_intensity": null, "raman_active": true, "kinetic_energy": "O 94%"}, {"frequency_cm-1": 737, "symmetry": "Ag", "relative_intensity": null, "raman_active": true, "kinetic_energy": "O 91%"}, {"frequency_cm-1": 749, "symmetry": "Bg", "relative_intensity": null, "raman_active": true, "kinetic_energy": "O 89%"}, {"frequency_cm-1": 804, "symmetry": "Ag", "relative_intensity": null, "raman_active": true, "kinetic_energy": "O 83%, V 17%", "motion": "stretches V–O"}, {"frequency_cm-1": 806, "symmetry": "Bg", "relative_intensity": null, "raman_active": true, "kinetic_energy": "O 82%, V 17%", "motion": "stretches V–O"}, {"frequency_cm-1": 817, "symmetry": "Bu (⊥ b)", "relative_intensity": 12, "raman_active": false, "kinetic_energy": "O 84%, V 16%", "motion": "stretches V–O"}, {"frequency_cm-1": 820, "symmetry": "Au (∥ b)", "relative_intensity": 20, "raman_active": false, "kinetic_energy": "O 81%, V 19%", "motion": "stretches V–O"}]}, "ground_state": {"method": "r²SCAN+U", "program": "dft", "energy_above_hull_meV_per_atom": 0, "magnetic_order": "ferromagnetic"}, "notes_on_the_results": {"notes": ["The Born charges, as means over directions and each element's atoms, are 4.58 for V, 4.63 for Te and −2.30 for O. A line's dipole needn't follow from the mean Born charges, since their principal values run from 3.63 to 5.69 for V, from 3.35 to 5.59 for Te and from −4.60 to −0.83 for O.", "The remaining notes are on the crystal's structure and ground state.", "Another structure of this formula, a measured one (COD 1530411) in space group P2_1/c too but with its atoms arranged differently, lies 10 meV per atom above the crystal.", "The gap depends on the magnetic order: on the k-points of the final runs in r²SCAN+U, an order with opposed spins at +1.2 meV per V has a gap about 0.4 eV wider than the given order's."]}, "run_times": {"this_property": ["r²SCAN+U finite-difference Γ-point phonons with their ground state (24 atoms, 80 k-points, spin-polarised): 29 min on 16 vCPUs (AMD EPYC).", "r²SCAN+U single point with Berry-phase polarisation, 37 runs (24 atoms, 192 k-points, spin-polarised): 3.3 to 13 min each on 16 vCPUs, summing to 3.9 h.", "HSE06 single point (24 atoms, 32 k-points, spin-polarised): 7.4 min on 16 vCPUs (AMD EPYC).", "HSE06 DFPT permittivity and Born charges with their ground state (24 atoms, 32 k-points, spin-polarised): 76 min on 32 vCPUs (AMD EPYC).", "Together these used 113 vCPU-hours."]}}